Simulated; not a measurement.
{"step": "CH2CHCHC* → CHCHCHC* + H*", "face": "Pt(111)", "about": "Part of a network of reactions for the thermal atomic layer deposition of Pt on itself. The slab was cut from the crystal at rev-vdW-DF2's lattice (a = 3.954 Å), and is 6.8 Å thick, with its lowest 50% of atoms held. In rev-vdW-DF2's tests of this slab with Cl, CO and an adatom, a finer k-mesh than the energies' moved an energy of adsorption by up to 0.02 eV (1.5%), a wider cell (where the site was the same) by 0.03 eV (1.7%), and more held layers by 0.04 eV (2.7%), where the percentages are of those energies' mean size.", "method": "Plane-wave PAW DFT in our DFT code. rev-vdW-DF2 made the structures and vibrations, from starts that learned potentials proposed, and r²SCAN+rVV10, optB88-vdW and RPBE are single points on those structures. optB88-vdW is close kin to rev-vdW-DF2, so their agreement shows little, and RPBE has no dispersion, so it binds large fragments too weakly. A star marks what is adsorbed. Each fragment is alone in its cell on a clean face, where a film that grows is crowded and rough. Energies are electronic, with no zero-point energy unless they say so. The slab is Pt76, with its lowest 38 atoms held, in a cell of 1.29 nm² by 25 Å, with a dipole correction. Its k-mesh is 2×2 shifted for structures and 3×3 shifted for energies, which are extrapolated from a Gaussian smearing of 0.2 eV. Each energy had a search for lower electronic states. rev-vdW-DF2's also tested for a magnet, and the other methods have spin only where it found one. Wavenumbers are with the slab held still, so by the reduced mass the stretch of a bond to one of its atoms is too low, by up to about half where that atom is much the lighter. Reactants and products are each at their lowest found, and apart, from runs that aren't among those timed here. Atoms count as bonded within 1.22 times the sum of their covalent radii plus 0.1 Å, and hollows of different stacking aren't told apart.", "search": "The learned potential PET-MAD began 18 scans and 40 guesses with the bonds half made, and refined the lowest, which it also tried at 24 other places. Another learned potential climbed from 32 copies of the lowest tops. DFT tried 4 of the lowest paths, and a lower one may exist. Moves between sites and conformers are taken to be faster than the step. One calculator jumped between all these structures, which is the likely cause of any warning on its trajectory's energy.", "known_errors": ["Against 15 barriers of small molecules on Ru, Rh, Ir and NiAl, derived from measurements (three are those of functionals that match molecular beams, one of them RPBE), the mean absolute error was 0.41 eV (46% of the mean size) in rev-vdW-DF2, 0.50 (55%) in r²SCAN+rVV10, 0.35 (39%) in optB88-vdW and 0.16 (18%) in RPBE. On average rev-vdW-DF2 put the 7 from the gas 0.56 eV (77%) too low, the 5 splittings on the surface 0.29 eV (31%) too low and the 3 recombinations 0.28 eV (22%) too high. In rev-vdW-DF2, 29 differences between them of over 0.2 eV (0.87 on average) were 58% off, and 86% had the right sign. So rev-vdW-DF2 missed our pass mark (0.2 eV and 25%, with differences under 50% off and 85% right in sign). RPBE met it. Trends between faces are barely tested. No measured case had a halogen, a precursor or a large ligand, or was on Mo or a silicide.", "A random 162 steps were searched again on PET-MAD alone, about three times as hard and from another seed. In rev-vdW-DF2 its top was over 0.1 eV lower (about 14% of a typical barrier) in 24, and that much higher in 11. Only 10 of the lower ones were converged saddles that lead to the products, and those were at most 0.5 eV lower.", "As a test of the program alone, VASP made r²SCAN+rVV10 single points on the same structures for 1099 steps of smaller fragments without spin. Its barriers differed from our DFT code's by a mean 0.004 eV (0.6% of their mean size), and by at most 0.03."], "outcome": "The top is a saddle that was converged on DFT's forces, with a negative curvature along its mode. DFT relaxations from its two sides gave the structures before and after it. Those could stop at 0.05 eV/Å, so either may be a shelf and no true minimum.", "top_above_the_reactants_eV": {"rev-vdW-DF2": 0.9, "r²SCAN+rVV10": 1.07, "optB88-vdW": 0.85, "RPBE": 0.76, "range": "0.31 eV, 35% of their mean size (0.22 eV without RPBE)"}, "reaction_energy_eV": {"rev-vdW-DF2": 0.24, "r²SCAN+rVV10": 0.23, "optB88-vdW": 0.26, "RPBE": 0.19, "range": "0.07 eV, 30% of their mean size (0.03 eV without RPBE)", "signs": "agree"}, "rates": {"about": "By transition-state theory, at kT/h over the highest in free energy of the top and the two sides, with no tunnelling, diffusion or count of equivalent paths. Where two fragments meet, a constant is per site, and is to be multiplied by both coverages. The adsorbate's atoms vibrate harmonically on a rigid slab, with imaginary modes and those under 50 cm⁻¹ raised to that, which understates the entropy of what is loosely bound.", "°C": [200, 300, 400], "forward": {"rev-vdW-DF2_zero_point_change_to_the_top_eV": -0.21, "rev-vdW-DF2_prefactor_over_the_top_at_300_°C_per_s": "2.1e+13", "log10_rate_constant_per_s": {"rev-vdW-DF2": [5.9, 7.3, 8.3], "r²SCAN+rVV10": [4.1, 5.8, 7.0], "optB88-vdW": [6.4, 7.7, 8.6], "RPBE": [7.3, 8.4, 9.3], "range": [3.2, 2.6, 2.3], "range_without_RPBE": [2.3, 1.9, 1.6]}}, "backward": {"rev-vdW-DF2_zero_point_change_to_the_top_eV": -0.03, "rev-vdW-DF2_prefactor_over_the_top_at_300_°C_per_s": "1.4e+13", "log10_rate_constant_per_s": {"rev-vdW-DF2": [6.4, 7.6, 8.5], "r²SCAN+rVV10": [4.5, 6.1, 7.1], "optB88-vdW": [7.1, 8.2, 9.0], "RPBE": [7.3, 8.4, 9.1], "range": [2.8, 2.3, 2.0], "range_without_RPBE": [2.6, 2.1, 1.9]}}}, "in_rev-vdW-DF2": {"apart": {"CH2CHCHC*": "C to 3 Pt; C to 1 Pt (×3)", "CHCHCHC*": "C to 3 Pt; C to 1 Pt (×2)", "H*": "H to 3 Pt"}, "along_the_path": {"before": {"eV_against_the_top_on_the_structures_mesh": -0.89, "parting_C6–H7_Å": 1.1, "bonded": "C to 3 Pt; C to 1 Pt (×3)"}, "top": {"eV_against_the_top_on_the_structures_mesh": 0.0, "parting_C6–H7_Å": 1.58, "bonded": "C to 3 Pt; C to 1 Pt; H to 1 Pt"}, "after": {"eV_against_the_top_on_the_structures_mesh": -0.45, "parting_C6–H7_Å": 3.2, "bonded": "C to 3 Pt; C to 1 Pt; H to 1 Pt"}}, "at_the_top": {"bonds_to_the_slab_Å": {"C1–Pt(s)": [2.01, 2.02, 2.02], "C6–Pt(s)": [2.0], "H7–Pt(s)": [1.7]}, "own_bonds_Å": {"C1–C2": 1.42, "C2–H3": 1.1, "C2–C4": 1.4, "C4–H5": 1.1, "C4–C6": 1.42, "C6–H8": 1.1}, "bader_charge_e": -0.09, "bader_charges_e": {"C1": -0.23, "C2": 0.01, "H3": 0.07, "C4": 0.02, "H5": 0.05, "C6": -0.12, "H7": 0.06, "H8": 0.07}, "work_function_eV": {"clean": 5.95, "with_it": 5.22}, "d_band_centre_of_the_bonded_atoms_when_clean_eV": -2.18, "largest_move_of_a_slab_atom_Å": 0.2, "wavenumbers_cm-1": "858i 89 187 201 365 406 443 469 549 584 725 759 865 901 989 1138 1159 1166 1294 1376 1420 3021 3036 3049", "structure_Å": "C1 0.00 0.00 1.19; C2 0.09 0.46 2.54; H3 -0.13 -0.27 3.33; C4 0.42 1.76 2.91; H5 0.43 1.96 3.99; C6 0.74 2.87 2.10; H7 -0.65 3.46 1.60; H8 1.03 3.78 2.64; Pt(s) 1.68 0.05 0.07; Pt(s) -1.08 1.19 -0.02; Pt(s) -0.66 -1.63 0.20; Pt(s) 1.31 2.86 0.18; Pt(s) -1.31 3.96 0.11"}}, "run_times": ["a search for a fragment's poses with the learned potential PET-MAD (84 atoms): 361 s on 16 vCPUs (AMD EPYC).", "a search for a step's saddles with the learned potential PET-MAD (84 atoms): 495 s on 16 vCPUs (AMD EPYC).", "rev-vdW-DF2 search for a saddle and its ends in our DFT code, with the learned potential PET-MAD choosing the steps, 2 runs (84 atoms): 1,501 to 1,566 s each on 16 vCPUs (AMD EPYC, Intel Xeon).", "rev-vdW-DF2 relaxation of a slab in our DFT code (76 atoms): 85 s on 16 vCPUs (Intel Xeon).", "rev-vdW-DF2 single point on a slab in our DFT code, with a search for lower electronic states, 3 runs (76 to 84 atoms): 26 to 2,142 s each on 16 vCPUs (AMD EPYC, Intel Xeon).", "r²SCAN+rVV10 single point on a slab in our DFT code, with a search for lower electronic states, 2 runs (76 to 84 atoms): 201 to 759 s each on 16 vCPUs (AMD EPYC, Intel Xeon).", "optB88-vdW single point on a slab in our DFT code, with a search for lower electronic states, 2 runs (76 to 84 atoms): 81 to 106 s each on 16 vCPUs (AMD EPYC).", "RPBE single point on a slab in our DFT code, with a search for lower electronic states, 2 runs (76 to 84 atoms): 88 to 190 s each on 16 vCPUs (Intel Xeon).", "searches for saddles and their ends with a learned potential, and not DFT (84 atoms): 20 s on one shared H100.", "rev-vdW-DF2 force constants of an adsorbate by finite differences in our DFT code, 2 runs (84 atoms): 758 to 1,102 s each on 16 vCPUs (Intel Xeon)."]}